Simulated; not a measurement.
{"step": "Si• + H₂ → Si–H + H", "site": "a dangling bond on Si, backed by three C", "place": "0.6 Å into the 4H-SiC from interface 1, the Si face, (0001), of 4H-SiC under SiO₂", "stack": "SiO₂ on the polar faces of 4H-SiC (model 3)", "series": ["a molecule that passivates one dangling bond and frees an H atom (at H183, a dangling bond on Si, backed by three C) in a stack of SiO₂ on the polar faces of 4H-SiC (model 3), by the molecule", "the step X• + H₂ → X–H + H (X is the site's own atom), at the dangling bonds in a stack of SiO₂ on the polar faces of 4H-SiC (model 3)"], "model": "The clean cell has 280 atoms and is 11.1 × 11.1 Å in the plane. It repeats 15 Å of 4H-SiC and 12 Å of amorphous SiO₂, with no vacuum. In the plane the 4H-SiC has r²SCAN's lattice constant (a = 3.078 Å). The film is one small, fully bonded network of about 2.2 g/cm³, which stands in for the glass. Interface 1 has 11 Si–O bonds to the film, with one C adatom on a hollow between three Si (the H3 site). Interface 2 has six C–Si and three C–O bonds to the film. The cell is one of 48 networks that were annealed by switching bonds under a model of springs, with eight H atoms on chosen sorts of site. The learned potential PET-MAD relaxed the lowest, and r²SCAN chose among eight for a low energy, a clean gap, a small field in the channel and a usual density. The cell was aged until 47 anneals and pushes with PET-MAD proposed nothing that r²SCAN put 0.01 eV lower. r²SCAN then relaxed its atoms and its period. A real interface has many local structures, and this is only one.", "method": "Plane-wave PAW DFT in our DFT code, with waves that fade out about a cutoff of 510 eV and end at 561, the one k-point (¼, ¼, ¼) and 0.01 eV of Gaussian smearing. A model of springs sketched routes for this step, with its possible partners and the sides from which they meet. A learned potential followed those, and proposed 2 routes. The meta-GGA r²SCAN took a single point at each one's top, and relaxed the ends of each, with all atoms free in a fixed lattice. It ran a climbing-image nudged elastic band of five inner images on 2 of them, and the one with about the lowest top is given, with a preference for the named bonds and for low ends. The screened hybrid HSE06 then relaxed that route's ends and band again. The values in the double range-separated hybrid HISS and the long-range corrected hybrid LC-ωPBE are single points on HSE06's structures. The values in r²SCAN+rVV10 and the GGA RPBE are single points on r²SCAN's structures. The periodic images of each stage's fitted dipole are removed by this study's own model of layered dielectrics. Every functional's start, top and end were solved with a search for lower electronic states. This is one step at one site of one model, and another mechanism can be lower. The energies have no vibrations, tunnelling or temperature.", "known_errors": "Against 10 measured activation energies of H₂'s reaction with dangling bonds and of the H's loss, with zero-point terms, HSE06 was 0.35 eV off on average (16% of their size). That missed our marks, but beat predicting no change between like cases. The others' mean misses were: HISS 0.36 eV (17%), r²SCAN 0.39 eV (18%). At the Si and Ge of a channel, its barriers counted from H₂ in the gas were on average 0.33 eV too low (21%), and its energies to free an H atom 0.48 eV too high (18%). Some of the measured barriers count from H₂ dissolved in the oxide, which could move that first error by 0.1 eV (6%) either way. Those are all in Si, SiGe, SiC or SiO₂, and no other material's, passivant's or step's energy was checked. In 162 cases drawn at random, a wider search from another seed found a top over 0.1 eV lower in r²SCAN for 11, by up to 1.05 eV (65% of its barrier). In 124 cases, VASP's r²SCAN barrier on the same structures differed by 0.01 eV on average (0.9%). A site alone was relaxed once from the clean stack's structure, with no search for lower forms. ", "notes": ["In HSE06 and r²SCAN the H that is given off ends bonded to Si176, and not as a free atom.", "In r²SCAN another route's start, with the reactants placed otherwise, lies 0.23 eV under this one's, so the barrier from there is that much higher."], "conventions": "The reaction energy is the end's less the start's. Each is this route's own local minimum, with the reactants or the products side by side, and their lowest form can lie well under it. Atoms keep their numbers in the clean stack, but for added ones and the site's own H, which follow those, and z runs across the layers. Each near atom is given in one periodic image, so a bond may cross the cell's edge. An IAO charge is an atom's charge in our DFT code's intrinsic atomic orbitals.", "bonds_in_HSE06": {"broken": ["Si176–C181", "H281–H282"], "formed": ["Si176–H282", "Si179–H281"]}, "barrier_eV": {"HSE06": 0.42, "HISS": 0.59, "LC-ωPBE": 0.65, "r²SCAN": 0.37, "r²SCAN+rVV10": 0.38, "RPBE": 0.29}, "reverse_barrier_eV": {"HSE06": 2.21, "HISS": 2.61, "LC-ωPBE": 2.74, "r²SCAN": 2.16, "r²SCAN+rVV10": 2.13, "RPBE": 1.85}, "reaction_energy_eV": {"HSE06": -1.79, "HISS": -2.02, "LC-ωPBE": -2.09, "r²SCAN": -1.78, "r²SCAN+rVV10": -1.75, "RPBE": -1.57}, "eV over the neutral dangling bond alone and H₂ in the gas": {"start": {"HSE06": 0.27, "HISS": 0.21, "LC-ωPBE": 0.26, "r²SCAN": 0.21, "r²SCAN+rVV10": 0.1, "RPBE": 0.57}, "top": {"HSE06": 0.69, "HISS": 0.8, "LC-ωPBE": 0.91, "r²SCAN": 0.58, "r²SCAN+rVV10": 0.48, "RPBE": 0.85}, "end": {"HSE06": -1.52, "HISS": -1.81, "LC-ωPBE": -1.83, "r²SCAN": -1.58, "r²SCAN+rVV10": -1.65, "RPBE": -1.0}}, "eV over the neutral passivated site alone and a free H atom": {"start": {"HSE06": -0.39, "HISS": -0.37, "LC-ωPBE": -0.3, "r²SCAN": -0.56, "r²SCAN+rVV10": -0.64, "RPBE": -0.31}, "top": {"HSE06": 0.03, "HISS": 0.22, "LC-ωPBE": 0.35, "r²SCAN": -0.18, "r²SCAN+rVV10": -0.25, "RPBE": -0.03}, "end": {"HSE06": -2.18, "HISS": -2.4, "LC-ωPBE": -2.39, "r²SCAN": -2.34, "r²SCAN+rVV10": -2.38, "RPBE": -1.88}}, "reaction_energy_between_the_separated_parts_eV": {"HSE06": 0.66, "HISS": 0.59, "LC-ωPBE": 0.56, "r²SCAN": 0.77, "r²SCAN+rVV10": 0.74, "RPBE": 0.88}, "agreement_of_the_functionals": {"spread_of_the_barrier": "0.36 eV, or 86% of HSE06's barrier", "all_give_the_reaction_energy_one_sign": true}, "paths": {"HSE06": {"distance_along_it_angstrom": [0.0, 0.8, 1.63, 2.5, 3.11, 3.64, 4.2], "uncorrected_energy_eV": [0.0, 0.03, 0.13, 0.42, -0.82, -1.6, -1.79], "lengths_angstrom": {"Si176–C181": [1.99, 2.0, 2.01, 2.08, 2.44, 2.73, 2.82], "Si176–H282": [2.98, 2.8, 2.53, 1.94, 1.54, 1.48, 1.48], "Si179–H281": [3.26, 2.72, 2.25, 1.71, 1.5, 1.48, 1.48], "H281–H282": [0.74, 0.75, 0.76, 1.0, 1.72, 2.34, 2.91]}}, "r²SCAN": {"distance_along_it_angstrom": [0.0, 0.38, 1.15, 1.74, 2.55, 3.32, 4.19], "uncorrected_energy_eV": [0.0, 0.01, 0.05, 0.14, 0.37, -1.16, -1.78], "lengths_angstrom": {"Si176–C181": [2.0, 2.0, 2.0, 2.02, 2.11, 2.57, 2.82], "Si176–H282": [3.04, 2.91, 2.75, 2.51, 1.93, 1.51, 1.48], "Si179–H281": [3.32, 3.05, 2.55, 2.23, 1.75, 1.5, 1.48], "H281–H282": [0.74, 0.74, 0.75, 0.76, 0.97, 1.91, 2.9]}}}, "hydrogen's_vibrations_in_r²SCAN": {"moving_atoms_with_all_others_held": ["H281", "H282"], "harmonic_modes_per_cm": {"start": [222, 258, 325, 419, 589, 4426], "top": ["833i", 513, 687, 1038, 1182, 1444], "end": [768, 790, 802, 824, 2176, 2212], "H₂ in the gas": [4437]}, "zero_point_energy_to_add_eV": {"barrier": {"H": -0.085, "D": -0.06}, "top_over_H₂_in_the_gas": {"H": 0.03, "D": 0.02}, "reverse_barrier": {"H": -0.168, "D": -0.119}, "reaction_energy": {"H": 0.083, "D": 0.058}}}, "rates": {"about": "Estimates as (kT/h) exp(−barrier/kT), with any zero-point term above, and with no entropy or tunnelling. They are for atoms that already lie as at that end, so the supply of a reactant isn't in them. A barrier under 0.15 eV has none, nor has a path with no top between its ends, or an end that is held or that lies over a dip. The isotope ratio is from the harmonic partition functions of the modes above. An error of 0.1 eV is a factor of 18 at 125 °C, and of 6 at 400 °C.", "forward at 125 °C": {"log10_per_second": {"HSE06": 8.7, "HISS": 6.5, "LC-ωPBE": 5.8, "r²SCAN": 9.3, "r²SCAN+rVV10": 9.2, "RPBE": 10.3}, "spread_in_decades": 4.5, "rate_over_that_with_D_for_every_moving_H": 3.8}, "forward at 400 °C": {"log10_per_second": {"HSE06": 10.6, "HISS": 9.4, "LC-ωPBE": 8.9, "r²SCAN": 11.0, "r²SCAN+rVV10": 10.9, "RPBE": 11.6}, "spread_in_decades": 2.7, "rate_over_that_with_D_for_every_moving_H": 2.7}, "reverse at 125 °C": {"log10_per_second": {"HSE06": -12.9, "HISS": -18.0, "LC-ωPBE": -19.6, "r²SCAN": -12.3, "r²SCAN+rVV10": -11.9, "RPBE": -8.4}, "spread_in_decades": 11.2, "rate_over_that_with_D_for_every_moving_H": 4.1}, "reverse at 400 °C": {"log10_per_second": {"HSE06": -2.1, "HISS": -5.1, "LC-ωPBE": -6.1, "r²SCAN": -1.8, "r²SCAN+rVV10": -1.5, "RPBE": 0.6}, "spread_in_decades": 6.7, "rate_over_that_with_D_for_every_moving_H": 2.3}}, "electrons_in_HSE06": {"gap of 4H-SiC, eV": 3.13, "start": {"iao_charges": {"H281": 0.0, "H282": 0.0, "Si179": 0.73}, "hirshfeld_spins": {"Si179": 0.59}, "localised orbitals over the valence edge of 4H-SiC": [{"eV": 0.98, "spin": "up", "filling": 1.0, "largest_shares": {"Si179": 0.5, "C165": 0.07}}, {"eV": 3.25, "spin": "down", "filling": 0.0, "largest_shares": {"Si179": 0.39}}]}, "top": {"iao_charges": {"H281": -0.04, "H282": 0.0, "Si179": 0.91}, "hirshfeld_spins": {"Si179": 0.22, "H282": 0.16, "C181": 0.15, "Si176": 0.08}, "localised orbitals over the valence edge of 4H-SiC": [{"eV": 0.69, "spin": "up", "filling": 1.0, "largest_shares": {"H282": 0.17, "C181": 0.16, "Si179": 0.12, "H281": 0.11}}, {"eV": 2.15, "spin": "down", "filling": 0.0, "largest_shares": {"H282": 0.19, "Si179": 0.13, "C181": 0.12, "H281": 0.11}}]}, "end": {"iao_charges": {"H281": -0.11, "H282": -0.1, "Si179": 0.9}, "hirshfeld_spins": {"C181": 0.64}, "localised orbitals over the valence edge of 4H-SiC": [{"eV": 0.05, "spin": "up", "filling": 1.0, "largest_shares": {"C181": 0.51}}, {"eV": 2.98, "spin": "down", "filling": 0.0, "largest_shares": {"C181": 0.39, "Si175": 0.07, "Si170": 0.07}}]}}, "ends_in_HSE06": {"start": [{"atom": "H281", "bonds_angstrom": {"H282": 0.742}}, {"atom": "H282", "bonds_angstrom": {"H281": 0.742}}, {"atom": "Si179", "bonds_angstrom": {"C153": 1.89, "C163": 1.9, "C165": 1.909}, "bond_angles_degrees": [109.4, 110.4, 114.1]}], "end": [{"atom": "H281", "bonds_angstrom": {"Si179": 1.482}}, {"atom": "H282", "bonds_angstrom": {"Si176": 1.476}}, {"atom": "Si179", "bonds_angstrom": {"H281": 1.482, "C163": 1.885, "C153": 1.891, "C165": 1.895}, "bond_angles_degrees": [108.6, 108.7, 109.0, 109.2, 110.7, 110.7]}]}, "near_atoms_in_HSE06_angstrom": {"start": {"H282": [-0.67, -0.19, 1.33], "H281": [-0.75, 0.45, 0.97], "Si176": [-0.93, -1.02, -1.52], "Si179": [1.26, 1.41, -1.41], "C163": [-0.45, 0.83, -2.03], "O271": [1.76, -1.46, 0.14], "O260": [-1.78, 2.06, 0.05], "O273": [0.93, -0.87, 2.7], "C181": [-1.3, -2.56, -0.31], "Si178": [2.06, -1.52, -1.5], "C160": [0.45, -2.02, -2.27], "H182": [-1.3, -2.57, 0.77], "Si191": [2.09, -1.42, 1.72], "Si177": [-1.73, 2.09, -1.58], "C153": [2.58, 0.2, -2.01], "O254": [-3.58, -0.34, 0.07], "C158": [-2.6, -1.29, -2.29], "Si208": [-2.94, 2.5, 1.08], "O229": [-3.26, 1.27, 2.08], "C165": [1.7, 3.19, -1.92], "O257": [-2.95, -1.41, 2.41], "Si211": [-3.74, -0.22, 1.66], "Si148": [-0.44, 0.88, -3.96], "Si171": [4.29, 0.72, -1.37], "Si180": [0.32, 4.39, -1.4], "Si138": [2.55, 0.19, -3.93], "Si150": [1.69, 3.16, -3.88]}, "top, those over 0.1 Å from the start": {"H282": [0.0, 0.0, 0.0], "H281": [0.67, 0.75, 0.02], "Si176": [-0.89, -0.96, -1.43], "C163": [-0.46, 0.87, -2.16], "O271": [1.87, -1.52, 0.15]}, "end, those over 0.1 Å from the start": {"H282": [-0.84, -0.71, -0.06], "H281": [1.18, 1.38, 0.05], "Si176": [-0.86, -0.78, -1.53], "C163": [-0.4, 0.93, -2.16], "O260": [-1.73, 1.97, 0.01], "O273": [0.9, -0.79, 2.65], "C181": [-1.45, -3.17, -0.16], "C160": [0.4, -2.01, -2.16], "H182": [-1.39, -2.95, 0.9], "C158": [-2.54, -1.3, -2.18]}}, "other_routes_in_r²SCAN": ["Its top lies 0.13 eV over the given one's."], "run_times": ["r²SCAN relaxation in our DFT code (280 atoms): 40 s on 16 vCPUs (AMD EPYC).", "r²SCAN single point with a search for lower states in our DFT code, 5 runs (279 to 281 atoms): 90 to 285 s each on 16 vCPUs (AMD EPYC, Intel Xeon).", "sketches of the reaction's routes from a model of springs: 5 s on 2 vCPUs (AMD EPYC).", "searches for saddles and their ends with a learned potential, and not DFT (281 atoms): 49 s on one shared H100.", "r²SCAN single point in our DFT code, 2 runs (281 atoms): 83 to 110 s each on 16 vCPUs (AMD EPYC, Intel Xeon).", "r²SCAN relaxation of a reaction's end in our DFT code, 5 runs (279 to 281 atoms): 96 to 461 s each on 16 vCPUs (AMD EPYC, Intel Xeon).", "r²SCAN elastic band in our DFT code, 2 runs (281 atoms): 1,241 to 3,253 s each on 16 vCPUs (AMD EPYC, Intel Xeon).", "HSE06 relaxation in our DFT code (280 atoms): 263 s on 16 vCPUs (AMD EPYC).", "HSE06 single point with a search for lower states in our DFT code, 5 runs (279 to 281 atoms): 27 to 38 s each on one H200.", "HSE06 relaxation of a reaction's end in our DFT code, 3 runs (279 to 281 atoms): 16 to 23 s each on one H200.", "HSE06 elastic band in our DFT code (281 atoms): 161 s on one H200.", "HISS single point with a search for lower states in our DFT code, 5 runs (279 to 281 atoms): 42 to 70 s each on one H200.", "RPBE single point with a search for lower states in our DFT code, 5 runs (279 to 281 atoms): 58 to 131 s each on 16 vCPUs (AMD EPYC, Intel Xeon).", "r²SCAN+rVV10 single point with a search for lower states in our DFT code, 5 runs (279 to 281 atoms): 141 to 216 s each on 16 vCPUs (AMD EPYC, Intel Xeon).", "LC-ωPBE single point with a search for lower states in our DFT code, 5 runs (279 to 281 atoms): 58 to 96 s each on one H200.", "r²SCAN displacements of hydrogen in our DFT code, 3 runs (281 atoms): 483 to 573 s each on 16 vCPUs (AMD EPYC, Intel Xeon)."]}